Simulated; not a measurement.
{"formula": "Cs2TlHCl6", "space_group": "I4mm", "property": "electric field gradients and quadrupole couplings", "method": {"name": "r²SCAN+rVV10", "program": "dft", "known_error": "In our tests on 74 crystals, 83 quadrupole couplings of various elements lay typically 10% from the measured ones, and within 25% four times in five, though small ones can be far off."}, "notes": ["The gradients are for atoms at rest. Vzz is the tensor's principal value of largest size. A coupling is the size of eQVzz/h, for the isotope's tabulated quadrupole moment Q (Stone, IAEA, INDC(NDS)-0833, 2021). A site's number counts its element's sites in the structure's order.", "Spin–orbit coupling is left out, which can move the gradients at and beside Tl. In our tests it moved some heavy elements' by next to nothing, and Bi's in Bi₂Se₃ by over half.", "We haven't compared a gradient at Tl with measurement, so the known error doesn't cover it.", "Our tests had no ²H.", "The remaining notes are on the crystal's structure and ground state.", "The gap of a halide in r²SCAN+rVV10 is typically 25 to 35% too narrow, by our tests."], "values": {"sites": {"Cs": {"Vzz_1e21_V_per_m2": -1.06, "asymmetry": 0.01, "isotope": "133Cs", "quadrupole_coupling_size_MHz": 0.088, "highest_NQR_line_MHz": 0.019}, "Tl": {"Vzz_1e21_V_per_m2": 15.2, "asymmetry": 0.0}, "H": {"Vzz_1e21_V_per_m2": 2.39, "asymmetry": 0.0, "isotope": "2H", "quadrupole_coupling_size_MHz": 0.165, "highest_NQR_line_MHz": 0.124}, "Cl1": {"Vzz_1e21_V_per_m2": 30.7, "asymmetry": 0.0, "Vzz_axis": "along c (towards a neighbouring H)", "isotope": "35Cl", "quadrupole_coupling_size_MHz": 60.6, "highest_NQR_line_MHz": 30.3}, "Cl2": {"Vzz_1e21_V_per_m2": 16.3, "asymmetry": 0.0, "Vzz_axis": "along c (along its bonds to H and Tl)", "isotope": "35Cl", "quadrupole_coupling_size_MHz": 32.2, "highest_NQR_line_MHz": 16.1}, "Cl3": {"Vzz_1e21_V_per_m2": 15.0, "asymmetry": 0.07, "Vzz_axis": "towards a neighbouring Tl", "isotope": "35Cl", "quadrupole_coupling_size_MHz": 29.6, "highest_NQR_line_MHz": 14.8}}}, "structure": {"cell": {"a": 7.666, "c": 9.827}, "sites": [["Cs", "4b", 0, 0.5, 0], ["Tl", "2a", 0, 0, 0.2077], ["H", "2a", 0, 0, 0.6854], ["Cl", "2a", 0, 0, 0.5536], ["Cl", "2a", 0, 0, 0.9533], ["Cl", "8c", 0.2301, 0.2301, 0.2566]], "relaxed_in": "r²SCAN+rVV10", "starting_structure": "a calculated one from the Alexandria database"}, "ground_state": {"method": "r²SCAN+rVV10", "program": "dft", "energy_above_hull_meV_per_atom": 18, "magnetic_order": "none"}, "notes_on_the_results": {"notes": ["By Löwdin's projections, Cl1's p orbital along the axis of Vzz holds 1.38 electrons, and the two across it 1.94 each on average; Cl2's p orbital along the axis of Vzz holds 1.64 electrons, and the two across it 1.89 each on average; Cl3's p orbital along the axis of Vzz holds 1.64 electrons, and the two across it 1.88 each on average. These counts move charge from anions to cations, so they compare only between sites with like neighbours, and to about 0.03 electron. In our tests such counts followed large changes of a gradient, but not always those of about 10%."]}, "run_times": {"this_property": ["r²SCAN+rVV10 single point with electric field gradients (10 atoms, 5×5×5 k-mesh): 17 s on 4 vCPUs (Intel Xeon).", "r²SCAN+rVV10 single point (10 atoms, 5×5×5 k-mesh): 21 s on 4 vCPUs (Intel Xeon).", "Together these used 2.5 vCPU-minutes."]}}